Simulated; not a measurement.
{"property": "core-level binding energies and their shifts (XPS)", "surface": "hydroxylated α-Al₂O₃(0001), with 15.3 bridging OH per nm²", "species": "HBr (hydrogen bromide), after a reaction on the surface. It is split into Br (with no bond to the surface) and H (bonded to the surface's O). Within the adsorbate 1 Br–H bond opened.", "structure_from": "r²SCAN+rVV10 in our DFT code relaxed it, after a search with a learned potential. That search was for the whole adsorbate and met this product on the way, so other products may lie lower, and the barrier to it wasn't calculated. In that functional it lies at -1.19 eV from the clean slab and the free adsorbate.", "series": ["Core levels of the products of the adsorption of the hydrides of Ge, As, Se and Br on hydroxylated α-Al₂O₃(0001), with 15.3 bridging OH per nm², changing the element", "Core levels of the products of the adsorption of the hydrogen halides on hydroxylated α-Al₂O₃(0001), with 15.3 bridging OH per nm², changing the halogen", "Core levels of the products of the adsorption of HBr on hydroxylated crystalline oxides, changing the oxide", "Core levels of the products of the adsorption of HBr on hydroxylated Al₂O₃, changing its form and face", "Core levels of the products of the adsorption of HBr on the metals, nitrides and oxides that meet in selective deposition, changing the surface", "Core levels of the products of the adsorption of HBr on α-Al₂O₃(0001), changing how the surface is ended"], "slab": "The slab was cut from the bulk crystal, with 4 Al–O₃–Al layers, of which the lowest is held. Each outer Al was replaced by three H. Its back is bare and relaxed. Here its cell has 49 Al, 84 O, 22 H and Br in all, on 1.37 nm², which makes 0.73 of the added species per nm².", "definition": "A binding energy is the energy that takes one electron out of that atom's core shell, with the other electrons relaxed and the nuclei held, as in the main line of an X-ray photoelectron spectrum (XPS). It counts from the clean face's vacuum level, with the substrate's own lines held where they are on the clean face, as spectra are aligned in practice. A measured spectrum counts from the sample's Fermi level, and so lies several eV lower, so it's the distances between the lines here, the substrate's included, that compare with one. A shift is this line less the other, so that a positive one is a higher binding energy. Its initial-state part is the change in the depth of the shell's Kohn–Sham level without a hole, and its final-state part is the rest, which is negative where the hole is better screened. Satellites, multiplets and vibrations are left out.", "method": "Plane-wave PAW DFT in VASP 6.6.1, in r²SCAN, HSE06 and PBEsol, all on that one structure, with a cutoff of 450 eV, real-space projectors, Gaussian smearing of 0.05 eV, the Γ point, and the Coulomb kernel cut off across the vacuum. The PAW files are Al_GW, O, H and Br_GW. Each energy is the difference of two self-consistent total energies, with and without the hole (ΔSCF). The hole is spherical and has no spin, and the rest of the core is frozen. The runs have no spin. The electron leaves the slab. Our own classical correction turns the thin slab, with a hole in every cell, into a thick solid with one hole. It treats the hole as a charge in a layered dielectric (after Komsa and Pasquarello, Phys. Rev. Lett. 110, 095505, 2013), whose permittivity is the slab's own answer to a field in r²SCAN. With a hole the bands' fillings are held, with few or no empty bands, so VASP's warnings of too few bands and of their order are expected. The energy is minimised until a step gains under 3 meV, or for at most 16 steps (twice, if those still gain over 30), in PBEsol from the ground state's orbitals, and then in each other functional from the last one's. That aims at the state which grows out of the ground state, though where the hole pulls an empty level down, electrons can drift into it. Charges are Bader's, from critic2, and count the hole's own. They're only a rough guide to a shift, since a hole makes its atom's basin swell, and the border between two atoms of one element moves easily. So a species' gain of Bader electrons overstates what the hole draws from the slab, most of all where its atom is bonded to the surface. A bond here is a distance within about 0.4 Å of the sum of two covalent radii.", "scale": "The calculation gives only differences, so each functional is made to match one measured line of each element, which no shift depends on: Br 3d5/2 at 77.36 eV in HBr gas (as given by Beach, 1985); O 1s at 539.9 eV in H2O gas (as given by Ozaki et al., 2016); Al 2p3/2 at 72.7 eV from the Fermi level in aluminium (as given by Preobrajenski et al., 2021), with HSE06 made to match r²SCAN on AlCl3 gas instead. ", "known_errors": "Our lab check was on OH, water and small molecules on oxides, half of them on TiO₂. r²SCAN missed 14 measured shifts between two lines of one element in one sample by 0.30 eV on average, or 11% of their mean size (HSE06 by 0.31 eV and PBEsol by 0.29 eV), and by 1.1 at most, and had the right sign in 14 of the 14 of 0.2 eV or more. It missed 4 distances between lines of unlike elements by 0.34 eV on average, or 0.16% (HSE06 by 0.26 eV and PBEsol by 0.53 eV), and by 0.5 at most. That met our own marks. It had no case like this one, with such a species on this sort of substrate, so these values' errors may be larger. The scale of Al is set in a metallic crystal, and carries over to other materials less well. On such scales r²SCAN's binding energies of gases were off from measurements by -0.1 to +0.1 eV for Sn, -1.2 to -0.3 eV for Ti, -1.1 to -0.3 eV for Cr, +0.3 to +0.4 eV for Fe and +0.2 to +0.9 eV for Co (at most 0.3%), and no other element was tested. A distance between such a line and another element's has that error too, and shifts between like compounds should be surer. On the molecules by which we chose the PAW files, r²SCAN's shifts differed on average from those of all-electron PySCF, whose whole core relaxes, by 0.08 eV for Br (3%; 4 molecules; 0.01 eV in the final-state part alone), 0.03 eV for O (2%; 8 molecules; 0.05 eV in the final-state part alone) and 0.15 eV for Al (6%; 6 molecules; 0.09 eV in the final-state part alone). In tests on a few insulators and semiconductors, a line moved by 0.03 eV on average and 0.16 at most with the holes twice as far apart, at the same coverage (21 holes, in PBEsol); by 0.03 eV on average and 0.10 at most with a thicker slab (9 holes, in PBEsol); by 0.01 eV on average and 0.08 at most with a finer k-mesh (15 holes, in PBEsol); by 0.03 eV on average and 0.13 at most with a cutoff of 600 eV and exact projectors (9 holes, in r²SCAN). Between our thin slabs of one compound, the distance of the substrate's own lines from each other varies by up to about 0.4 eV (0.7 in SrTiO₃). No shift of a surface species from a free molecule was checked against measurements, and such a one also has the error of the face's vacuum level. The lines are for this coverage, and include the field of the species in the other cells. In three PBEsol tests outside metals, a quarter of the coverage moved a line by 0.14 to 0.37 eV, or 14 to 27% of the species' change to the vacuum level. A line also depends on its structure: bonds 0.02 Å shorter moved one molecule's Hf 4f by 0.22 eV.", "substrate": {"about": "Its own lines are of a hole on one atom near the clean slab's middle, which is only 4 Å under its outermost atoms, moved by their initial-state shifts to the mean of that element's atoms there.", "binding_energy_eV": {"Al 2p3/2": {"r²SCAN": 77.52, "HSE06": 77.42, "PBEsol": 77.28}, "O 1s": {"r²SCAN": 534.24, "HSE06": 534.16, "PBEsol": 534.34}}, "standard_deviation_of_those_atoms'_levels_in_r²SCAN_eV": {"Al": 0.13, "O": 0.04}, "electronic_permittivity_in_the_slab's_middle_in_r²SCAN": 3.1, "change_of_the_vacuum_level_from_the_clean_face's_in_r²SCAN_eV": 1.23}, "lines": [{"line": "Br 3d5/2", "atom": "Br1", "which_is": "Br (which has no bond to the surface)", "atoms_like_it_with_itself": 1, "hydrogen_bonds": ["accepted from O, 2.42 Å from the H", "accepted from O, 2.37 Å from the H", "accepted from O, 1.94 Å from the H"], "height_over_the_clean_face's_outermost_heavy_atom_ang": 2.7, "binding_energy_eV": {"r²SCAN": 72.12, "HSE06": 72.06, "PBEsol": 72.23}, "shifts": [{"from": "free HBr's Br bonded to H", "eV": {"r²SCAN": -5.24, "HSE06": -5.3, "PBEsol": -5.13}, "initial-state_part_in_r²SCAN_eV": -3.39, "final-state_part_in_r²SCAN_eV": -1.85}], "in_r²SCAN": {"bader_charge_without_and_with_the_hole_e": [-0.73, 0.08], "species'_gain_of_bader_electrons_with_the_hole": 0.18, "correction_for_the_hole's_images_already_included_eV": 2.54}}, {"line": "O 1s", "atom": "O2", "which_is": "surface O bonded to 2 H and 2 Al", "atoms_like_it_with_itself": 1, "bond_lengths_ang": {"H": [0.99, 1.04], "Al": [1.9, 2.11]}, "hydrogen_bonds": ["donated to O, 1.97 Å from the H", "donated to O, 1.99 Å from the H", "donated to Br, 1.94 Å from the H"], "height_over_the_clean_face's_outermost_heavy_atom_ang": 0.0, "binding_energy_eV": {"r²SCAN": 537.46, "HSE06": 537.4, "PBEsol": 537.35}, "shifts": [{"from": "the substrate's own line", "eV": {"r²SCAN": 3.22, "HSE06": 3.24, "PBEsol": 3.01}, "initial-state_part_in_r²SCAN_eV": 2.58, "final-state_part_in_r²SCAN_eV": 0.64}], "in_r²SCAN": {"bader_charge_without_and_with_the_hole_e": [-1.48, -0.94], "correction_for_the_hole's_images_already_included_eV": 2.26}}], "agreement_of_the_functionals": {"shifts_whose_sign_they_agree_on": 2, "shifts_whose_sign_they_disagree_on": 0, "their_mean_span": "0.20 eV, or 5% of the shifts' mean size"}, "clean_face's_top_atoms'_binding_energies_in_r²SCAN_eV": ["O bonded to H and 2 Al, 0.0 Å deep: 535.89", "O bonded to 4 Al, 2.2 Å deep: 534.48"], "structure": {"about": "In Å, with z along the outward normal. The atoms with lines are numbered, and the rest of the species and the slab's nearest atoms follow.", "cell_ang": [[12.576, 0.0, 0.0], [-6.288, 10.891, 0.0], [0.0, 0.0, 20.0]], "atoms": ["Br1 0.00 0.00 0.00", "O2 1.17 -0.29 -2.72", "H 1.93 0.35 -2.75", "H 0.81 -0.28 -1.74", "Al 1.47 -1.90 -3.69", "Al -0.39 0.24 -4.04", "H -1.33 -0.54 -1.88", "H -0.46 1.46 -1.87", "O -0.58 1.67 -2.81", "O 2.57 -0.90 -4.89", "O 0.08 -1.37 -4.89", "O -1.48 -0.74 -2.82", "O 2.99 -2.32 -2.81", "O 0.84 1.35 -4.90", "O 3.89 0.14 -2.77", "O 2.09 2.33 -2.80", "O 0.32 -2.94 -2.76", "H 3.17 -2.16 -1.89", "H 0.64 -3.19 -1.89", "H 2.22 2.53 -1.87", "H 4.24 -0.12 -1.91", "Al 0.54 2.82 -3.63", "Al 2.36 0.73 -5.76", "Al 4.17 -1.35 -3.98"]}, "run_times": ["the ground state of a slab in VASP, in PBEsol and then r²SCAN and then HSE06, with its answer to a field (156 atoms): 1,139 s on 16 vCPUs (AMD EPYC).", "a core hole of a slab in VASP, in PBEsol and then r²SCAN and then HSE06, 2 runs (156 atoms): 552 to 1,302 s each on 16 vCPUs (AMD EPYC, Intel Xeon)."]}